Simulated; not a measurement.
{"material": "amorphous SiO₂/largely crystalline HfO₂ with an oxide layer of 50% Dy and 50% Nd", "family": "dipole layers between amorphous silica and largely crystalline hafnia", "design": {"dopant": "Dy", "codopant": "Nd", "share": 50}, "added_cations_1e14_per_cm2": {"Dy": 3.63, "Nd": 3.63}, "method": "Learned potentials made this structure. NEP89 quenched the two films, and PET-MAD relaxed them, and then, with every mass set to 25 u, melted the middle of the stack at 5000 K, held it at 3200 K for 4.5 ps, cooled it to 1400 K in 9 ps and then to 100 K, and relaxed it. r²SCAN in our DFT code at 500 eV (PAW, Γ point, dipole correction) then relaxed it for up to 12 steps, towards 0.12 eV/Å. Atoms tagged 0 stayed where the potentials put them, and those tagged 2 moved as one body. The undoped stacks' and crystalline oxides' values were calculated beforehand in our DFT code, with the same PAW files. A threshold shift is the vacuum step of a blank, which is the same stack with a layer of HfO₂, less this stack's. The learned potential is poor for open 4f shells, so it melted Y in place of Dy, and only the DFT relaxation tells the two apart. There Dy is trivalent, with its 4f electrons held in the core, so their levels are left out of the gap. The learned potential is poor for open 4f shells, so it melted La in place of Nd, and only the DFT relaxation tells the two apart. There Nd is trivalent, with its 4f electrons held in the core, so their levels are left out of the gap.", "check_against_measurements": "This method missed its check: for six elements, differences between mean shifts were 0.32 V off, where 0.25 was allowed and predicting no change gives 0.44. That supports a large change's direction, and not its size. The other quantities are unchecked. Measured with Dy alone, in other stacks: about −0.25 V from a 1 nm cap, of which an unknown share reached the interface (Van Elshocht et al., Journal of Vacuum Science and Technology B 27, 209, 2009). No measured shift was compared for Nd.", "limits": "There is no silicon channel, gate metal or fixed charge, and the layer was put at the interface by hand. The potentials have no explicit long-range electrostatics. PET-MAD's energies favour large dipoles more than r²SCAN's do, so it probably exaggerates differences between layers. The slab's free faces can set its gap. The melt's height is fixed by an assumed volume for each oxide, which the added thickness mostly repeats.", "note": "This is one small glass. Its step scatters from glass to glass by 0.6 to 1.2 V, depending on the layer, so only the mean of many is a prediction. A state's shares are as our DFT code divides it among the atoms, and another division would give other shares.", "caution": "Some of these results are doubtful; see the notes after them.", "zero_of_the_shifts": "The blank only adds HfO₂ to HfO₂, which should shift nothing, yet its vacuum step lies 0.26 ± 0.05 V from that of the stack with no layer, for an unknown cause. So the zero of these shifts is unsure by about that much, and those from the blank were mostly more negative than the measured ones.", "threshold_shift_of_all_cells_V": {"mean": -0.592, "standard_error": 0.069, "cells": 128, "mean_from_the_stack_with_no_layer": -0.327}, "r2SCAN": {"vacuum_step_hafnia_less_silica_eV": -0.811, "slab_gap_eV": 4.338, "highest_filled_state_shares": {"O": 0.94, "Si": 0.0, "Hf": 0.05, "Dy": 0.01, "Nd": 0.0}, "lowest_empty_state_shares": {"O": 0.41, "Si": 0.0, "Hf": 0.59, "Dy": 0.0, "Nd": 0.0}, "threshold_shift_V": -0.617, "largest_force_left_eV_per_angstrom": 0.109, "dopants": {"Dy": {"effective_coordination_number": 5.23, "oxygen_bond_angstrom": 2.251, "share_of_its_oxygens_on_Si": 0.43, "share_of_its_oxygens_on_Hf": 0.67}, "Nd": {"effective_coordination_number": 5.54, "oxygen_bond_angstrom": 2.416, "share_of_its_oxygens_on_Si": 0.65, "share_of_its_oxygens_on_Hf": 0.43}}, "Si_O_Si_bridges": 40, "oxygens_on_one_Si": 16, "O_O_bonds": 0}, "structure_from_the_learned_potentials": {"cell_angstrom": [10.5, 10.5, 29.0], "elements": "O Si Si Si O O O Si O O O Si Si O Si O Si Si Si O Si O O Si O O O Si Si O O O O O Si O O Si O O Si O O O O Si O O Si O O O O Si O Si O O O Si Si O O Si O O O O O O O O O O O O O O O Hf O O O Hf O O O Hf O O Hf O Hf O O O O Hf O O O Hf O O Hf O O Hf Hf Hf O O O Hf O Hf O O O O O Hf Hf Hf Hf O O O Hf Hf O O Hf O O O Hf Hf Hf O Hf O O O O Dy Dy O O Dy O Dy O O Nd O Nd O O O O O Nd Nd", "tags": "00111100000110111001000110100110001110100111110011010100111110001101111012212111111212121221211121122221122121122121221212122111122212221121222111111111111111111111", "positions_angstrom": [[3.377, 3.662, 5.698], [4.443, 4.417, 6.682], [7.373, 6.81, 8.694], [1.317, 2.653, 13.377], [5.387, 7.456, 13.454], [4.745, 7.166, 17.685], [4.053, 10.207, 8.146], [3.452, 9.07, 7.144], [10.32, 10.194, 5.511], [0.429, 7.787, 6.795], [9.6, 4.135, 7.009], [1.23, 8.526, 10.997], [5.13, 0.234, 9.221], [0.727, 4.237, 5.054], [8.856, 4.04, 13.096], [5.134, 1.839, 9.08], [1.731, 7.343, 13.58], [1.226, 7.245, 8.143], [0.24, 4.218, 8.128], [0.86, 6.812, 14.811], [5.361, 7.169, 6.626], [0.87, 9.965, 7.966], [9.397, 2.346, 5.021], [7.81, 9.56, 9.415], [0.56, 1.289, 9.939], [4.699, 8.564, 6.24], [8.228, 3.859, 11.572], [9.644, 3.925, 5.422], [10.428, 0.563, 8.641], [2.677, 9.084, 11.168], [9.021, 0.034, 9.134], [4.219, 6.012, 6.559], [7.773, 5.666, 7.654], [6.551, 6.678, 5.634], [0.019, 0.787, 11.437], [6.771, 3.74, 9.397], [9.67, 4.089, 9.426], [0.819, 9.331, 6.466], [8.738, 1.597, 16.116], [2.749, 7.837, 7.981], [1.814, 3.294, 5.901], [8.29, 8.116, 8.816], [0.045, 9.637, 11.316], [1.63, 2.353, 14.929], [7.744, 6.009, 10.11], [5.988, 6.277, 17.099], [6.019, 4.172, 6.289], [0.948, 5.666, 8.239], [4.213, 3.477, 12.351], [6.544, 10.164, 8.642], [9.992, 1.498, 7.388], [7.137, 9.911, 16.37], [1.41, 1.772, 5.49], [5.13, 3.402, 9.374], [2.364, 9.515, 6.015], [7.235, 5.285, 6.144], [6.786, 6.978, 15.858], [1.178, 1.258, 12.503], [7.59, 9.411, 10.991], [8.149, 4.368, 10.042], [4.357, 6.227, 13.736], [4.112, 3.984, 8.206], [5.928, 7.349, 8.154], [10.37, 1.303, 5.807], [4.481, 3.876, 10.778], [9.073, 1.243, 11.872], [1.483, 3.366, 7.499], [4.927, 2.072, 12.641], [0.758, 7.488, 12.228], [4.816, 4.689, 13.309], [5.082, 10.485, 10.796], [8.346, 4.826, 5.028], [6.308, 10.141, 13.359], [3.392, 5.276, 22.162], [10.391, 0.025, 22.159], [0.303, 3.851, 18.824], [6.891, 7.803, 21.972], [3.25, 4.975, 19.085], [7.809, 3.26, 14.066], [3.274, 0.006, 19.575], [5.179, 6.568, 20.395], [1.768, 1.42, 20.283], [1.535, 6.495, 20.325], [10.392, 3.802, 23.548], [1.905, 9.073, 19.893], [8.64, 2.508, 23.919], [8.646, 6.992, 20.315], [1.642, 1.139, 22.441], [5.92, 4.654, 16.769], [5.141, 7.761, 23.927], [3.392, 3.8, 23.544], [4.967, 1.265, 20.311], [5.143, 1.138, 22.442], [10.405, 3.49, 13.261], [3.621, 10.137, 17.654], [8.784, 4.317, 16.682], [3.39, 2.549, 21.958], [7.323, 2.968, 16.003], [2.196, 7.334, 17.969], [1.646, 4.948, 23.978], [3.392, 0.022, 22.156], [8.642, 6.394, 22.459], [1.641, 2.508, 23.912], [8.473, 8.29, 14.164], [3.432, 7.348, 19.689], [8.642, 10.205, 23.975], [10.392, 5.278, 22.166], [6.905, 2.159, 19.87], [10.391, 9.058, 23.554], [8.509, 0.094, 17.821], [4.626, 8.999, 19.884], [5.142, 2.507, 23.914], [10.384, 2.553, 21.96], [6.561, 8.732, 14.738], [5.142, 4.947, 23.977], [0.069, 7.959, 19.693], [10.383, 7.805, 21.973], [8.639, 7.762, 23.934], [8.524, 3.374, 19.929], [6.89, 2.551, 21.959], [8.882, 5.624, 13.419], [8.641, 1.141, 22.444], [1.472, 5.434, 18.276], [5.144, 6.39, 22.455], [6.893, 3.8, 23.547], [8.674, 0.966, 20.267], [4.759, 9.58, 15.428], [1.62, 4.511, 16.567], [5.37, 0.395, 16.886], [3.392, 9.056, 23.551], [6.894, 5.276, 22.164], [1.643, 10.203, 23.972], [10.327, 2.197, 19.849], [5.141, 10.203, 23.973], [1.639, 7.762, 23.926], [8.644, 4.949, 23.979], [6.638, 7.949, 19.832], [3.91, 3.236, 19.817], [6.892, 9.056, 23.553], [5.45, 2.005, 15.724], [1.642, 6.391, 22.456], [6.893, 0.023, 22.159], [3.39, 7.801, 21.97], [7.06, 9.665, 18.976], [2.931, 6.426, 12.959], [0.074, 2.799, 16.549], [6.919, 1.006, 11.968], [6.893, 1.672, 17.904], [0.754, 7.769, 9.628], [8.634, 5.175, 18.899], [2.609, 3.415, 12.714], [3.235, 8.146, 16.254], [2.429, 8.706, 14.137], [3.711, 2.273, 18.127], [8.757, 7.672, 12.077], [10.268, 1.281, 18.098], [3.912, 10.124, 12.839], [9.722, 9.121, 18.35], [7.059, 6.551, 18.334], [3.967, 6.168, 15.317], [5.754, 3.761, 19.708], [10.216, 6.503, 18.198], [9.276, 6.585, 15.646], [3.739, 3.719, 16.067]]}, "structure_after_r2SCAN": {"cell_angstrom": [10.5, 10.5, 29.0], "elements": "O Si Si Si O O O Si O O O Si Si O Si O Si Si Si O Si O O Si O O O Si Si O O O O O Si O O Si O O Si O O O O Si O O Si O O O O Si O Si O O O Si Si O O Si O O O O O O O O O O O O O O O Hf O O O Hf O O O Hf O O Hf O Hf O O O O Hf O O O Hf O O Hf O O Hf Hf Hf O O O Hf O Hf O O O O O Hf Hf Hf Hf O O O Hf Hf O O Hf O O O Hf Hf Hf O Hf O O O O Dy Dy O O Dy O Dy O O Nd O Nd O O O O O Nd Nd", "tags": "00111100000110111001000110100110001110100111110011010100111110001101111012212111111212121221211121122221122121122121221212122111122212221121222111111111111111111111", "positions_angstrom": [[3.377, 3.662, 5.698], [4.443, 4.417, 6.682], [7.389, 6.822, 8.676], [1.309, 2.464, 13.33], [5.271, 7.276, 13.39], [4.737, 6.922, 17.581], [4.053, 10.207, 8.146], [3.452, 9.07, 7.144], [10.32, 10.194, 5.511], [0.429, 7.787, 6.795], [9.6, 4.135, 7.009], [1.198, 8.452, 10.99], [5.169, 0.209, 9.192], [0.727, 4.237, 5.054], [8.841, 3.869, 13.038], [5.227, 1.815, 9.012], [1.673, 7.186, 13.539], [1.226, 7.245, 8.143], [0.24, 4.218, 8.128], [0.796, 6.7, 14.78], [5.361, 7.169, 6.626], [0.87, 9.965, 7.966], [9.397, 2.346, 5.021], [7.845, 9.495, 9.375], [0.552, 1.238, 9.962], [4.699, 8.564, 6.24], [8.266, 3.798, 11.498], [9.644, 3.925, 5.422], [10.428, 0.563, 8.641], [2.649, 8.989, 11.153], [9.022, 0.023, 9.137], [4.219, 6.012, 6.559], [7.773, 5.666, 7.654], [6.551, 6.678, 5.634], [-0.038, 0.676, 11.418], [6.753, 3.8, 9.366], [9.679, 4.085, 9.412], [0.819, 9.331, 6.466], [8.655, 1.331, 15.925], [2.749, 7.837, 7.981], [1.814, 3.294, 5.901], [8.336, 8.107, 8.664], [-0.013, 9.529, 11.314], [1.712, 2.072, 14.836], [7.793, 6.035, 10.102], [5.923, 5.997, 16.923], [6.019, 4.172, 6.289], [0.948, 5.666, 8.239], [4.145, 3.294, 12.309], [6.57, 10.112, 8.622], [9.992, 1.498, 7.388], [6.979, 9.67, 16.319], [1.41, 1.772, 5.49], [5.145, 3.366, 9.346], [2.364, 9.515, 6.015], [7.235, 5.285, 6.144], [6.722, 6.717, 15.697], [1.142, 1.081, 12.473], [7.619, 9.224, 10.933], [8.153, 4.372, 10.004], [4.276, 6.034, 13.695], [4.112, 3.984, 8.206], [5.928, 7.349, 8.154], [10.37, 1.303, 5.807], [4.477, 3.737, 10.77], [9.021, 1.149, 11.841], [1.483, 3.366, 7.499], [4.798, 1.869, 12.628], [0.711, 7.37, 12.182], [4.736, 4.476, 13.311], [5.102, 10.441, 10.76], [8.346, 4.826, 5.028], [6.281, 9.912, 13.267], [3.323, 4.868, 21.957], [10.322, -0.383, 21.954], [0.245, 3.492, 18.589], [6.822, 7.395, 21.767], [3.192, 4.58, 18.823], [7.73, 3.028, 13.878], [3.198, -0.457, 19.497], [5.114, 6.128, 20.2], [1.736, 1.067, 20.059], [1.45, 6.076, 20.118], [10.323, 3.394, 23.343], [1.801, 8.668, 19.774], [8.571, 2.1, 23.714], [8.609, 6.578, 20.116], [1.572, 0.731, 22.237], [5.842, 4.38, 16.605], [5.072, 7.353, 23.722], [3.323, 3.393, 23.34], [4.882, 0.876, 20.088], [5.074, 0.73, 22.237], [10.373, 3.28, 13.323], [3.528, 9.814, 17.566], [8.736, 4.056, 16.467], [3.321, 2.142, 21.753], [7.268, 2.699, 15.82], [2.144, 6.989, 17.816], [1.576, 4.54, 23.774], [3.322, -0.385, 21.951], [8.573, 5.986, 22.254], [1.572, 2.1, 23.708], [8.419, 8.122, 14.148], [3.378, 6.913, 19.521], [8.573, 9.797, 23.771], [10.323, 4.87, 21.961], [6.831, 1.826, 19.686], [10.322, 8.65, 23.349], [8.428, -0.256, 17.722], [4.571, 8.576, 19.75], [5.073, 2.099, 23.709], [10.315, 2.145, 21.756], [6.488, 8.527, 14.687], [5.073, 4.539, 23.772], [-0.004, 7.567, 19.489], [10.314, 7.397, 21.768], [8.57, 7.354, 23.729], [8.464, 3.013, 19.73], [6.821, 2.143, 21.754], [8.882, 5.446, 13.4], [8.572, 0.733, 22.239], [1.409, 5.086, 18.034], [5.075, 5.982, 22.25], [6.824, 3.392, 23.342], [8.618, 0.602, 20.035], [4.655, 9.429, 15.283], [1.556, 4.206, 16.332], [5.198, 0.27, 16.747], [3.323, 8.648, 23.346], [6.825, 4.868, 21.959], [1.574, 9.795, 23.768], [10.267, 1.847, 19.63], [5.072, 9.795, 23.769], [1.57, 7.354, 23.721], [8.574, 4.541, 23.775], [6.542, 7.561, 19.632], [3.817, 2.823, 19.552], [6.823, 8.648, 23.348], [5.399, 1.796, 15.497], [1.573, 5.983, 22.251], [6.824, -0.385, 21.954], [3.32, 7.393, 21.766], [7.056, 9.294, 18.909], [2.835, 6.208, 12.938], [0.023, 2.48, 16.35], [6.865, 0.886, 11.992], [6.806, 1.382, 17.728], [0.718, 7.751, 9.606], [8.589, 4.815, 18.676], [2.528, 3.282, 12.614], [3.157, 7.959, 16.165], [2.407, 8.541, 14.043], [3.813, 1.979, 17.772], [8.793, 7.568, 12.081], [10.204, 0.936, 17.894], [3.928, 9.933, 12.806], [9.663, 8.746, 18.126], [7.035, 6.208, 18.13], [3.925, 5.956, 15.283], [5.637, 3.389, 19.571], [10.155, 6.154, 17.954], [9.204, 6.365, 15.573], [3.726, 3.511, 15.871]]}, "notes_on_the_results": {"known_limit": "Where our DFT code holds a lanthanide's 4f shell in the core, it uses pslibrary's PAW files with an added f projector. That projector was set by agreement with VASP, so a repeat in VASP isn't wholly independent. "}, "run_times": ["melt and quench of 2 cells with the learned potential PET-MAD, 64 runs (164 atoms): 3,372 to 6,911 s each on 4 vCPUs (AMD EPYC).", "r²SCAN relaxation in our DFT code, 128 runs (164 atoms): 130 to 1,704 s each on 16 vCPUs (AMD EPYC, Intel Xeon).", "HSE06 single point in our DFT code, 4 runs (164 atoms): 450 to 790 s each on 16 vCPUs (AMD EPYC)."]}